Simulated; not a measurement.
{"material": "amorphous Ta₅₈Ge₃₁Al₁₁ oxide", "nominal_atomic_percent": {"Al": 3.4, "Ge": 9.58, "O": 69.09, "Ta": 17.93}, "how_its_cells_were_made": "The learned potential PET-MAD-S 1.6 cooled 6 melts of about 100 atoms (starting temperature 3900 to 4300 K) at 87 to 94 K/ps, with its pressure corrected to DFT's, to 45% of their starting temperature, and then to 300 K in a few ps. VASP, in r²SCAN+rVV10 without spin, then relaxed each glass's atoms and volume at 0 K. Springs kept the hot anions from pairing. So fast a quench leaves more disorder than a real glass has, and the composition may really crystallise or unmix.", "cell": "Number 4 of 6. One cell's values scatter about the glass's.", "atoms_in_the_cell": {"Al": 4, "Ge": 9, "O": 69, "Ta": 18}, "structure": {"method": "A learned potential's quench, last relaxed in r²SCAN+rVV10 by our DFT code.", "cubic_cell_side_angstrom": 10.946, "positions_angstrom": {"Al": [[3.85, 0.08, 5.45], [1.4, 10.0, 8.72], [2.66, 1.83, 9.73], [10.79, 2.28, 4.17]], "Ge": [[0.54, 2.21, 7.38], [8.88, 4.81, 3.76], [5.43, 2.07, 7.12], [4.54, 4.57, 2.35], [6.35, 7.14, 9.02], [9.54, 10.39, 2.78], [9.07, 0.73, 10.93], [3.42, 10.19, 0.17], [0.62, 5.76, 10.69]], "O": [[5.15, 5.07, 3.88], [1.03, 4.71, 1.15], [9.47, 7.74, 4.9], [3.68, 9.28, 5.95], [2.6, 0.03, 9.69], [9.38, 9.07, 1.5], [8.32, 2.49, 7.89], [10.88, 5.86, 5.7], [7.88, 10.74, 3.34], [9.75, 10.01, 6.27], [9.92, 2.12, 10.26], [7.53, 9.8, 7.36], [2.3, 8.52, 8.75], [10.32, 0.6, 4.04], [6.11, 2.38, 5.55], [6.39, 5.67, 9.85], [10.4, 4.37, 10.39], [1.0, 2.32, 2.79], [3.95, 1.23, 6.78], [2.08, 6.83, 10.73], [7.43, 3.46, 10.38], [10.38, 7.06, 10.8], [4.22, 2.48, 10.11], [3.53, 3.18, 2.64], [0.69, 1.86, 5.68], [10.22, 0.4, 1.3], [5.09, 10.8, 10.63], [5.11, 9.71, 8.12], [1.85, 9.38, 0.88], [1.96, 2.4, 8.28], [4.48, 0.94, 3.93], [6.6, 2.21, 2.93], [5.72, 10.51, 5.46], [10.8, 9.33, 3.63], [9.86, 7.51, 7.61], [1.23, 8.52, 5.34], [4.87, 7.19, 5.52], [1.0, 5.83, 8.8], [8.81, 5.29, 8.3], [5.51, 3.57, 8.03], [3.26, 0.5, 1.46], [9.35, 2.97, 1.73], [1.32, 10.51, 7.04], [6.49, 7.26, 2.68], [0.05, 9.71, 9.85], [10.61, 3.72, 7.68], [1.87, 6.33, 4.19], [7.6, 1.2, 0.77], [0.9, 7.55, 2.09], [2.6, 6.53, 6.87], [4.1, 8.59, 0.55], [1.56, 2.16, 0.09], [3.39, 8.21, 3.36], [7.02, 7.41, 7.4], [10.35, 0.97, 7.9], [4.7, 7.3, 8.35], [6.48, 0.98, 8.1], [6.81, 8.57, 9.91], [7.88, 5.63, 4.94], [3.73, 5.14, 9.58], [8.14, 1.02, 5.64], [8.36, 10.87, 9.51], [3.68, 5.91, 1.68], [7.68, 4.64, 2.49], [9.59, 3.44, 4.48], [5.58, 3.98, 1.02], [10.09, 5.88, 3.07], [7.05, 8.33, 5.21], [2.22, 0.2, 4.43]], "Ta": [[10.54, 5.7, 7.46], [7.41, 3.05, 1.45], [0.13, 7.21, 3.94], [2.92, 7.52, 5.23], [8.68, 8.38, 6.44], [6.65, 0.95, 4.36], [0.17, 3.03, 0.91], [2.88, 7.62, 1.65], [2.9, 6.79, 8.75], [10.94, 8.72, 0.51], [6.35, 6.57, 4.25], [8.54, 0.6, 7.39], [5.6, 8.83, 6.48], [6.34, 10.34, 9.38], [5.2, 4.06, 9.84], [0.55, 10.42, 5.31], [2.9, 1.47, 2.94], [8.92, 3.64, 9.19]]}}, "density": {"method": "The volume that VASP's r²SCAN+rVV10 gave after the learned potential's quench.", "known_error": "It was 4% from the measured density (root mean square) in 45 oxide glasses and dense films.", "g_per_cm3": 6.49}, "thermal_conductivity": {"method": "Calculated by the harmonic theory of Allen and Feldman, in r²SCAN+rVV10 without spin, by our plane-wave PAW DFT code. That relaxed the cell's atoms again at its volume, to 0.003 eV/Å, and found its force constants by perturbation theory, at 500 eV and Γ. They were interpolated to 4×4×4 wavevectors, with the long-ranged forces of the Born charges. A mode's diffusivity sums its couplings to the others by the heat flux, and we gave that sum's delta function a Gaussian's standard deviation of 1.2 meV, which is four spacings of the lower half of the modes. The modes have Bose–Einstein statistics, and the structure is frozen at every temperature. Anharmonicity, the long free paths of sound waves, any electrons' heat and a film's interfaces are left out.", "known_error": "It usually reads low, and it failed its check on films. For about 55 bulk oxide glasses at room temperature, it gave a median 0.8 of the measured value, and 0.65 to 1.1 for eight in ten. About a quarter of those were measured as diffusivities, which we multiplied by our own heat capacities. For 19 oxide and nitride films the median was 0.8 too, but that range was 0.5 to 1.6, and it predicted the changes between one laboratory's films no better than assuming none. In–Zn and In–Ga–Zn oxides read 0.45 to 0.75, and no oxide of Hf or Zr could be checked. Other temperatures are nearly unchecked, and the cold values can be much lower still, as Si₃N₄'s was at 100 K.", "at_300_k_w_per_m_k": 0.666, "along_x_y_and_z_at_300_k_w_per_m_k": [0.658, 0.668, 0.672], "by_temperature_w_per_m_k": {"100 K": 0.336, "150 K": 0.456, "200 K": 0.546, "250 K": 0.614, "300 K": 0.666, "400 K": 0.734, "500 K": 0.775, "600 K": 0.801}}, "dielectric_response": {"method": "Perturbation theory in r²SCAN+rVV10 by our DFT code, on a shifted 2×2×2 mesh, with the ions' part from the harmonic modes at Γ. One soft mode can dominate that part in a cell.", "known_error": "These weren't themselves checked against measurements. In 356 oxide cells both constants were a median 2% above those of a method in VASP, whose static constant erred by about 25% against measured oxides. That one was 1.6 to 1.8 times too high for five of nine films with much La or Zr, and only 0.4 to 0.6 of the four highest measured constants, those of Nb₂O₅, SrTa₂O₆, LaLuO₃ and a bismuth borate.", "electronic_dielectric_constant": 3.84, "static_dielectric_constant": 17.2, "mean_born_charges_e": {"Al": 3.09, "Ge": 3.88, "O": -2.2, "Ta": 5.8}}, "run_times": ["r²SCAN+rVV10 relaxation, perturbation theory with a field and Allen–Feldman sums in our DFT code (100 atoms): 595 s on 16 vCPUs (AMD EPYC)."]}